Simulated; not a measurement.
{"formula": "YNbRh2Sb2", "space_group": "Pmn2_1", "property": "Bader charges", "method": {"name": "r²SCAN, with Bader's analysis of the density", "program": "our DFT code", "known_error": "In our tests on over 100 crystals, our DFT code's and VASP's mean charges of an element differed by 0.01 e in the median, and by about 0.3 e at most, in perchlorates, where our DFT code's match a calculation with all the electrons."}, "notes": ["Sites are numbered by element in the order of the structure's list, and are given only where an element's atoms differ by 0.05 e or more.", "A Bader charge is not an oxidation state: in a salt it's usually smaller, and in an alloy it also counts how the atoms share the space.", "Our own script averages the atoms' charges, and gives any maximum of the density on a bond between two like atoms of a non-metal or metalloid to those atoms.", "The values leave out spin–orbit coupling."], "caution": "The crystal's structure or ground state is in some doubt; see the notes after the results.", "structure": {"cell": {"a": 4.476, "b": 8.972, "c": 6.337}, "sites": [["Y", "2a", 0, 0.1236, 0], ["Nb", "2a", 0, 0.6208, 0.0142], ["Rh", "2a", 0, 0.3905, 0.2737], ["Rh", "2a", 0, 0.849, 0.2341], ["Sb", "2a", 0, 0.13, 0.4957], ["Sb", "2a", 0, 0.624, 0.523]], "relaxed_in": "r²SCAN", "starting_structure": "a calculated one from the Open Quantum Materials Database"}, "values": {"mean_charges_e": {"Y": 1.67, "Nb": 1.37, "Rh": -1.17, "Sb": -0.35}, "charges_of_unlike_sites_e": {"Rh1": -1.14, "Rh2": -1.2, "Sb1": -0.47, "Sb2": -0.22}, "mean_basin_volumes_Å3": {"Y": 15.2, "Nb": 15.6, "Rh": 21.6, "Sb": 26.6}}, "ground_state": {"method": "r²SCAN", "program": "our DFT code", "energy_above_hull_meV_per_atom": 0, "magnetic_order": "none"}, "notes_on_the_results": {"notes": ["The remaining notes are on the crystal's structure and ground state.", "Without spin–orbit coupling, a narrow gap in r²SCAN of a compound of Sb, Te, Hg or Tl can be too wide as well as too narrow."]}, "run_times": {"this_property": ["Our DFT code, r²SCAN single point with Bader charges (12 atoms, 144 k-points): 52 s on 4 vCPUs (AMD EPYC)."]}}